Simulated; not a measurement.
{"formula": "Ag2CdSiSe2S2", "space_group": "C2", "property": "surface energy and band edges", "of": {"face": "(1 1 0)", "terminations": ["half a plane of Cd, with Se at 0.80 Å beneath it as cut", "half a plane of Cd, with S at 0.91 Å beneath it as cut"]}, "method": {"name": "r²SCAN on a slab, with HSE06 for the band edges that are marked so", "program": "dft", "known_error": "In our tests on ten faces, ionisation energies were on average 0.4 eV off in HSE06 and 0.8 in r²SCAN, and up to 1.1 and 1.7 too low (MgO), and seven faces' affinities 0.3 and 0.4 eV off on average, and up to 0.9 and 1.2; the surface energy is untested."}, "notes": ["The cut leaves half of one plane on each side, and a face that ends in a whole plane can have very different values.", "The cut breaks 2.7 Ag–S (2.52 Å), 2.7 Ag–Se (2.68 Å), 2.7 Cd–S (2.59 Å) and 2.7 Cd–Se (2.67 Å) bonds per nm², for the two new faces together.", "The slab's two sides differ, so its energy and stress are their means, and any pair of numbers is in the order of the terminations.", "The slab is bare and stoichiometric. A learned potential (PET-OMat) chose its cut and starting positions, from which r²SCAN relaxed it, with its middle held. A reconstruction may have been missed.", "The remaining notes are on the crystal's structure and ground state.", "r²SCAN puts Cu's and Ag's filled d levels too high, so such a compound's gap is typically 0.6 to 1.1 eV too narrow, and can close."], "caution": "Some of these results are doubtful; see the notes after them.", "values": {"mean_surface_energy_J_per_m2": 0.41, "ionisation_energy_eV": [5.51, 5.55], "electron_affinity_eV": [4.41, 4.45], "ionisation_energy_hse06_eV": [5.92, 5.97], "electron_affinity_hse06_eV": [4.2, 4.26], "mean_tensile_surface_stress_averaged_over_directions_N_per_m": -0.1, "outer_atoms_move_out_from_slab_middle_A": [{"Cd": -1.22}, {"Cd": -1.51}]}, "structure": {"cell": {"a": 13.061, "b": 5.675, "c": 5.685, "beta": 115.06}, "sites": [["Ag", "4c", 0.2498, 0, 0.2875], ["Cd", "2a", 0, 0.5184, 0], ["Si", "2b", 0, 0.0255, 0.5], ["Se", "4c", 0.1207, 0.7959, 0.8344], ["S", "4c", 0.1065, 0.2337, 0.3819]], "relaxed_in": "r²SCAN", "starting_structure": "a calculated one from the Open Quantum Materials Database", "slab": {"atoms": 64, "thickness_A": 20.5, "surface_cell": {"a": 7.12, "b": 10.82, "gamma": 104.5}}}, "ground_state": {"method": "r²SCAN", "program": "dft", "energy_above_hull_meV_per_atom": 33, "magnetic_order": "none"}, "notes_on_the_results": {"notes": ["Relaxing moves Cd atoms by up to 1.7 Å, so the values are of a face that has rearranged, and may no longer end as it was cut."]}, "run_times": {"this_property": ["The learned potential PET-OMat, first guess at the structure, which DFT may not use (8 atoms): 6 s on 4 vCPUs (AMD EPYC).", "The learned potential PET-OMat, screening and relaxations of candidate slabs, 3 runs (at most 128 atoms): from 76 s (1 face) to 6.5 min (15 faces) on 16 vCPUs, summing to 9.3 min.", "r²SCAN relaxation in a fixed cell (24 atoms, 9 k-points, cell with vacuum, 5 steps): 47 s on 4 vCPUs (Intel Xeon Platinum 8488C).", "r²SCAN relaxation in a fixed cell, 9 runs (cell with vacuum): from 33 s (32 atoms, 9 k-points, 5 steps) to 3.6 min (64 atoms, 6 k-points, 10 steps) on 16 vCPUs (Intel Xeon), summing to 16 min.", "r²SCAN single point, 7 runs: from 23 s (16 atoms, 30 k-points) to 60 s (48 atoms, 3 k-points, cell with vacuum) on 4 vCPUs (Intel Xeon), summing to 4.1 min.", "r²SCAN single point, 19 runs: from 15 s (48 atoms, 4 k-points, cell with vacuum) to 3.7 min (64 atoms, 40 k-points, cell with vacuum) on 16 vCPUs (Intel Xeon), summing to 24 min.", "r²SCAN single point with band energies, 5 runs (cell with vacuum): from 1.7 min (32 atoms, 16 k-points, bands at 28 k-points) to 4.2 min (64 atoms, 8 k-points, bands at 18 k-points) on 16 vCPUs (Intel Xeon), summing to 12 min.", "r²SCAN single point with band energies, 2 runs (8 atoms, bands at 1 k-point): 11 s (48 k-points) and 14 s (75 k-points) on 4 vCPUs (Intel Xeon).", "HSE06 single point with band energies (8 atoms, 75 k-points, bands at 2 k-points): 58 s on 16 vCPUs (Intel Xeon).", "HSE06 single point, 4 runs (cell with vacuum): from 67 s (24 atoms, 9 k-points) to 1.9 min (48 atoms, 4 k-points) on 16 vCPUs (Intel Xeon), summing to 6.7 min.", "Together these used 19 vCPU-hours.", "These runs were for 5 cuts of its faces together."]}}